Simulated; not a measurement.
{"formula": "CaMn(SeO4)2", "space_group": "R-3", "property": "magnetocrystalline anisotropy and orbital moments", "method": {"name": "r²SCAN with spin–orbit coupling, in the projected form, by second variation", "program": "dft", "known_error": "On insulators with first-row d³ or high-spin d⁵ ions in our tests, it missed the measured anisotropy by up to 0.35 meV per magnetic atom. On eight of those in the DFT code, second variation missed by up to 0.13 meV, which was half of that crystal's measured value, and gave the wrong sign for one with a tiny anisotropy. r²SCAN has no unique form for spins that can tilt. On 60 random magnets with small cells, in the DFT code but with older PAW data and coarser k-meshes, the spin–orbit part in its multicollinear form, which we trust less, differed from the projected form's by a median of 21%, and had the other sign for 6. In the projected form, second variation came within 10% of self-consistent runs for 56 of the 58 of those that had both."}, "notes": ["These values belong to the calculated collinear order, which may well not be the real one, and another order would have others.", "The anisotropy is for 0 K, and includes the dipolar energy.", "The remaining notes are on the crystal's structure and ground state.", "In our tests on oxides of divalent Mn or Ni, the gap in r²SCAN with a U was mostly too narrow, by up to 1.8 eV.", "r²SCAN+U can choose the wrong magnetic order, or give one to a crystal that really has none."], "caution": "Some of these results are doubtful; see the notes after them.", "values": {"anisotropy_constant_MJ_per_m3": -0.095, "anisotropy_energy_meV_per_magnetic_atom": -0.089, "easy_plane_at_right_angles_to": "c", "direction_is_clear_of_the_known_error": false, "field_that_turns_it_out_of_the_plane_T": 0.62, "spin_magnetisation_T": 0.39}, "structure": {"cell": {"a": 4.966, "c": 21.238}, "sites": [["Ca", "3a", 0, 0, 0], ["Mn", "3b", 0, 0, 0.5], ["Se", "6c", 0, 0, 0.2509], ["O", "6c", 0, 0, 0.3283], ["O", "18f", -0.0181, 0.3084, 0.2284]], "relaxed_in": "r²SCAN+U (U = 1.7 eV on Mn)", "starting_structure": "a guess, made by putting other elements into a known structure and scaling its cell"}, "ground_state": {"method": "r²SCAN+U", "program": "dft", "energy_above_hull_meV_per_atom": 125, "magnetic_order": "ferromagnetic", "kind_of_order_is_decided_in_this_method": false}, "notes_on_the_results": {"notes": ["Spin–orbit coupling is added to the collinear state by second variation. In r²SCAN the spin moments within atomic spheres are Mn 4.28 μB. This calculation leaves out the U, so its moments and gap differ from the ground state's. Without spin–orbit coupling, and on a rough k-mesh, the gap is about 2.3 eV.", "The spins come out lying in the plane at right angles to c. Along c they cost 0.089 meV per magnetic atom more, so K = −0.095 MJ/m³. In our tests on insulators semilocal functionals have missed by as much as this K, so which direction is easiest is in some doubt.", "In meV per magnetic atom, the energy along a less that along c is made of −0.058 from spin–orbit coupling in second variation and −0.032 from the dipolar fields between the atoms (without a sample's shape). Half the change in each element's spin–orbit energy is Ca +0.000, Mn −0.026, Se −0.025, O −0.007. That splits what two elements cause together equally between them, and would add up to the first part if second order were exact.", "Orbital moments projected on orthogonalised (Löwdin) atomic orbitals are all under 0.002 μB.", "As a magnet it has no easy axis, and so no magnetic hardness.", "The dipolar part is summed over the spin density of the run without spin–orbit coupling. It leaves out each atom's field on itself, taking an atom to be all the points that lie nearest to it. With touching spheres as the atoms, it would be −0.034 meV per magnetic atom, in place of −0.032.", "In its projected form, r²SCAN sees the spin density only along the direction that is being tested, so a tilt of the spins away from that direction has no exchange field.", "The finest k-mesh has 648 points, with a smearing of 0.05 eV. The directions are compared by their free energies at that smearing. The PAW data and the cutoff, of 594 eV, are the defaults of the DFT code.", "The remaining notes are on the crystal's structure and ground state.", "The magnetic order is undecided, since the lowest states are too close to rank with confidence.", "The gap depends on the order: in r²SCAN+U and on the same k-points, another state, with opposed spins and no net moment, has a gap that is 0.13 eV wider."]}, "run_times": {"this_property": ["r²SCAN single point (12 atoms, 81 k-points, spin-polarised): 13 s on 4 vCPUs (Intel Xeon).", "NumPy and SciPy, dipolar sum over the spin density: 9 s on 4 vCPUs (Intel Xeon).", "r²SCAN single point with force-theorem magnetic anisotropy, continued from the converged state, 2 runs (12 atoms, 81 k-points, spin-polarised): 29 s and 1.8 min (648-point k-mesh for the non-self-consistent bands) on 4 vCPUs (Intel Xeon).", "Together these used 11 vCPU-minutes."]}}